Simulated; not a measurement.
{"formula": "K4LiPu3O12", "space_group": "Im-3m", "property": "relaxed structure and formation energy", "method": {"name": "r²SCAN", "program": "dft", "known_error": "On compounds of Pa to Cm in our tests, with or without rVV10, it missed over 50 measured formation enthalpies by 0.07 to 0.08 eV per atom and 147 volumes by 2.2% on average."}, "notes": ["A learned potential took the relaxation's first steps, and DFT finished it. No distortion of lower symmetry was looked for, except any that an order of spins or orbitals brings, so the crystal may be unstable against one.", "The values with spin–orbit coupling rest on a further run, with no atom moved and the spins started along c. All the others leave it out. With Pa to Cm we haven't tested the coupling's effect on the formation energy against measurement, and it can differ much between functionals and between programs.", "The hull is built from a list of measured and predicted phases of these elements, in the same method. Most of those were relaxed by a learned potential and then loosely by DFT, which in a few left the potential's cell as it was.", "In our tests the cohesive energies of Th to Cm missed by up to 1 eV per atom.", "The density takes Pu's mass number as 244.", "A label such as O1 counts that element's sites, in the structure's order.", "The formation energy is relative to bcc K, bcc Li, distorted δ-Pu (not its usual form, antiferromagnetic in r²SCAN, unlike the real metal) and O₂ molecules.", "Our list of phases has no other structure of this formula, so none was compared.", "A partly filled 5f shell has several states in r²SCAN, and a calculation can end in one that is up to 0.1 eV per atom above the lowest, with another gap and another ranking of the magnetic orders.", "The moments on plutonium are the spins alone, without the orbital moment, which opposes the spin and is usually as large or larger. The real moments on plutonium, and their order, may be quite different, or they may vanish.", "Plutonium has no stable isotope, so this crystal is radioactive.", "Its two gaps alone don't show whether spin–orbit coupling has inverted the bands.", "With spin–orbit coupling a gap in r²SCAN is usually too narrow, unless the bands are inverted, so it needn't be nearer the real one than the gap without.", "r²SCAN can choose the wrong magnetic order, or give one to a crystal that really has none."], "caution": "Some of these results are doubtful; see the notes after them.", "values": {"formation_energy_eV_per_atom": -2.488, "energy_above_hull_meV_per_atom": 0, "cohesive_energy_eV_per_atom": 4.93, "band_gap_eV": 0.27, "density_g_per_cm3": 5.96, "volume_Å3_per_atom": 15.14, "magnetic_order": "ferrimagnetic", "kind_of_order_is_decided_in_this_method": false, "net_moment_μB_per_formula_unit": 3.0, "formation_energy_with_spin_orbit_eV_per_atom": -2.565, "band_gap_with_spin_orbit_eV": 0.16, "dimensions_of_bonding": 3, "is_polar": false, "nearest_neighbours_Å": {"Pu–O": 1.87, "Li–O": 2.36, "K–O": 2.99}, "neighbours": {"K": "12 O (6 at 2.99 and 6 at 3.00 Å) [KO₁₂ cuboctahedron]", "Li": "6 O at 2.36 Å [LiO₆ octahedron]", "Pu": "6 O (2 at 1.87 and 4 at 2.12 Å, the nearest two 180° apart) [PuO₆ octahedron, uneven bonds]", "O1": "2 Pu at 2.12 Å (180° apart) and 4 K at 2.99 Å", "O2": "1 Pu at 1.87 Å, 1 Li at 2.36 Å and 4 K at 3.00 Å"}, "shortest_distances_of_other_pairs_Å": {"K–Li": 3.66, "K–Pu": 3.66}, "lowest_mixture_of_other_formulas": [{"formula": "K5Pu3O12", "space_group": "P-62m", "share_of_atoms": 0.6, "formation_energy_eV_per_atom": -2.46, "structure_is_from": "Alexandria"}, {"formula": "K2Pu2O7", "space_group": "P-1", "share_of_atoms": 0.275, "formation_energy_eV_per_atom": -2.639, "structure_is_by_analogy": true}, {"formula": "Li5PuO6", "space_group": "C2/m", "share_of_atoms": 0.12, "formation_energy_eV_per_atom": -2.358, "structure_is_from": "Alexandria"}, {"formula": "O2", "space_group": "C2/m", "share_of_atoms": 0.005, "formation_energy_eV_per_atom": -0.028, "structure_is_from": "the Materials Project"}], "energy_above_that_mixture_meV_per_atom": -3}, "structure": {"cell": {"a": 8.461}, "sites": [["K", "8c", 0.25, 0.25, 0.25], ["Li", "2a", 0, 0, 0], ["Pu", "6b", 0, 0.5, 0.5], ["O", "12d", 0.25, 0, 0.5], ["O", "12e", 0.2792, 0, 0]], "relaxed_in": "r²SCAN", "before_relaxation": {"source": "a calculated one from the Alexandria database", "space_group": "Im-3m", "cell": {"a": 8.535}, "sites": [["K", "8c", 0.25, 0.25, 0.25], ["Li", "2a", 0, 0, 0], ["Pu", "6b", 0, 0.5, 0.5], ["O", "12d", 0.25, 0, 0.5], ["O", "12e", 0.2778, 0, 0]]}}, "notes_on_the_results": {"notes": ["Through its 6 O, Li shares corners with 6 Pu. Through its 6 O, Pu shares corners with 2 Li and 4 Pu (Pu–O–Pu 180°). That count leaves out K.", "The relaxed crystal is itself among the listed phases, one from Alexandria.", "The magnetic order is undecided, since the lowest states are too close to rank with confidence.", "The gap depends on the order: in r²SCAN and on the same k-points, another state, with opposed spins and no net moment, has a gap that is 0.23 eV wider.", "In its magnetic order, a distortion shifts atoms by up to 0.06 Å, which is averaged out in the structure that is given. Before that averaging, 2/3 of Pu has 6 O (2 at 1.86, 2 at 2.11 and 2 at 2.18 Å) and 1/3 has 6 O (2 at 1.88 and 4 at 2.05 Å).", "Whether the band gap is direct is left open, since the calculated cell is nearly 4 copies of a smaller one, whose bands it folds together. r²SCAN puts the filled 5f levels of plutonium too high and the empty ones too low, so the real gap may be much wider than r²SCAN's, as it was by 1.5 to 2 eV in our tests of three dioxides."]}, "run_times": {"relaxation_and_ground_state": ["The learned potential PET-OMat, first guess at the structure, which DFT may not use (20 atoms): 8 s on 4 vCPUs (AMD EPYC).", "r²SCAN single point, 12 runs (20 atoms): from 7 s (5×5×5 k-mesh, light settings) to 36 s (4×4×4 k-mesh, spin-polarised, light settings) on 4 vCPUs (AMD EPYC), summing to 3.6 min.", "r²SCAN single point, 22 runs (spin-polarised): from 12 s (20 atoms, 5×5×5 k-mesh, light settings) to 14 min (80 atoms, 32 k-points, light settings) on 16 vCPUs (Intel Xeon), summing to 60 min.", "r²SCAN relaxation, 9 runs (spin-polarised): from 19 s (20 atoms, 5×5×5 k-mesh, 2 steps) to 25 min (40 atoms, 96 k-points, 7 steps) on 16 vCPUs, summing to 52 min.", "r²SCAN single point with band energies, 2 runs (20 atoms, 8×8×8 k-mesh, spin-polarised): 23 s (bands at 11 k-points) and 41 s (bands at 59 k-points) on 16 vCPUs (AMD EPYC).", "r²SCAN single point with band energies (20 atoms, 45 k-points, bands at 11 k-points, spin-polarised): 26 s on 4 vCPUs (AMD EPYC).", "r²SCAN+SOC single point with band energies, 2 runs (20 atoms, 45 k-points): 62 s (bands at 11 k-points) and 4.6 min (with a search for the band edges over many further k-points) on 16 vCPUs.", "Together these used 32 vCPU-hours."]}}